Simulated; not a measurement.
{"formula": "Cu3Ti4O12", "space_group": "Im-3", "property": "magnetic ordering temperature, exchange couplings and magnons", "method": {"name": "r²SCAN linear response, with a classical Monte Carlo", "program": "The DFT code and UppASD 6.0.2"}, "notes": ["These values belong to the calculated collinear order, which may well not be the real one, and another order would have others.", "The spins are turned slightly, with all the electrons free to relax, and the energy is mapped on E = −Σ J e·e over pairs of unit vectors, so a positive J favours parallel spins.", "The Curie–Weiss temperature is much rougher than an ordering temperature, and can have the wrong sign where couplings compete.", "A coupling's neighbours are the number of such pairs that an atom of its first site has, on average.", "The remaining notes are on the crystal's structure and ground state.", "Without a U, r²SCAN can turn an insulating oxide or halide with moments into a metal.", "r²SCAN can give a metal moments that are too large, or that the real one lacks, and can choose the wrong order."], "caution": "Some of these results are doubtful; see the notes after them.", "values": {"curie_temperature_K": 43, "mean_field_temperature_K": 65, "curie_weiss_temperature_K": 65, "model_keeps_the_order": true, "magnon_bandwidth_meV": 189, "mean_spins_with_what_they_induce_μB": {"Cu": 0.33}, "chief_couplings": [{"pair": "Cu–Cu", "distance_Å": 3.66, "neighbours": 4, "J_meV": 0.15}, {"pair": "Cu–Cu", "distance_Å": 5.17, "neighbours": 8, "J_meV": 0.1}, {"pair": "Cu–Cu", "distance_Å": 6.33, "neighbours": 8, "J_meV": 2.16}, {"pair": "Cu–Cu", "distance_Å": 7.31, "neighbours": 2, "J_meV": 2.96}, {"pair": "Cu–Cu", "distance_Å": 7.31, "neighbours": 4, "J_meV": -0.2}, {"pair": "Cu–Cu", "distance_Å": 10.34, "neighbours": 4, "J_meV": -0.71}, {"pair": "Cu–Cu", "distance_Å": 10.34, "neighbours": 8, "J_meV": -0.15}, {"pair": "Cu–Cu", "distance_Å": 12.13, "neighbours": 8, "J_meV": -0.39}, {"pair": "Cu–Cu", "distance_Å": 12.13, "neighbours": 8, "J_meV": -0.17}, {"pair": "Cu–Cu", "distance_Å": 12.13, "neighbours": 8, "J_meV": 0.07}, {"pair": "Cu–Cu", "distance_Å": 14.62, "neighbours": 2, "J_meV": -0.24}, {"pair": "Cu–Cu", "distance_Å": 14.62, "neighbours": 4, "J_meV": 0.01}]}, "structure": {"cell": {"a": 7.312}, "sites": [["Cu", "6b", 0, 0.5, 0.5], ["Ti", "8c", 0.25, 0.25, 0.25], ["O", "24g", 0, 0.177, 0.3163]], "relaxed_in": "r²SCAN", "starting_structure": "a calculated one from the Materials Project"}, "ground_state": {"method": "r²SCAN", "program": "dft", "energy_above_hull_meV_per_atom": 62, "magnetic_order": "ferromagnetic", "kind_of_order_is_decided_in_this_method": false}, "notes_on_the_results": {"notes": ["No d or f shell in it has a moment of over 0.25 μB, so the model takes the atoms with the largest moments for its spins. Such moments needn't act as rigid spins, so its temperatures may be far off.", "An oxide or a halide without a gap is often a false metal, whose couplings can be far from the real crystal's.", "In this calculation it is a metal.", "All of one atom's couplings add up to: Cu +16.8 meV. The model fades them out between 12 and 24 Å, and each sum is of the faded ones, though the chief couplings are given whole.", "In the model this order is stable against every small turn, so no spiral, canting or other order lies lower.", "Moments this small change their size as they turn, which the model leaves out, so the temperatures may be wrong by a factor of two or more. Couplings that oppose this order cancel 38% of those that favour it. The Monte Carlo's figure is sensitive to errors in that share.", "The magnons are from linear spin-wave theory without anisotropy, and the stiffness D of ħω = Dq² is 228 meV Å². That is an exchange stiffness A of 0.46 pJ/m. But the long waves depend too much on distant couplings for that to be given as a value. The higher magnons would be broadened by the electrons' spin flips. The model holds these small moments at a fixed size, so its magnons may be far off.", "The response is on a k-mesh of 512 points, with a smearing of 0.1 eV.", "A metal's distant couplings converge slowly. In our test on 142 metals of up to 16 atoms, by the force theorem, a k-mesh 1.5 times as fine, with the couplings faded out by 36 Å, changed the mean-field temperature by a median 1%. It changed those stiffnesses and magnon speeds that we would give as values by a median 3%, and one in ten by over 14%, and it reversed the order's stability against small turns in 9 of the metals.", "The remaining notes are on the crystal's structure and ground state.", "The magnetic order is undecided, since the lowest states are too close to rank with confidence."]}, "run_times": {"this_property": ["r²SCAN single point (19 atoms, 5×5×5 k-mesh, spin-polarised, light settings): 12 s on 4 vCPUs (AMD EPYC).", "r²SCAN single point with exchange couplings (19 atoms, 8×8×8 k-mesh, spin-polarised): 2.9 min on 8 vCPUs (Intel Xeon).", "UppASD, classical Heisenberg Monte Carlo temperature scan with the model's ground state and spin waves (3 spins and 1,365 couplings per cell, supercells of some thousands of spins): 4.6 min on 2 vCPUs (AMD EPYC).", "Together these used 33 vCPU-minutes."]}}